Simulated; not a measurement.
{"subject": "A step of wet etching: the Si–H bond of SiH(CH₃)₂–H, attacked in water by HF₂⁻, with 3 further water molecules", "context": "The cluster is a free molecule that stands for one site of hydrogen-rich SiC or SiCO, with no lattice to hold it. The etchant is met in buffered and dilute HF. Clusters and etchants are crossed systematically, so this needn't be a workable etch, and one step's rate isn't a film's etch rate.", "cluster_smiles": "C[SiH:1](C)[H:2]", "etchant_smiles": "[F-:3].F", "numbered_atoms": "1 is the centre, 2 leaves it, and 3 or an atom like it attacks. Protons on N, O, S and halogens are free to move, so the names are of the starting forms.", "total_charge": -1, "method": {"search": "A learned potential (OrbMol-v2), with a correction for the solvent that we fitted to DFT, searched at random for the complexes, intermediates and saddles, with protons passing directly or by way of the other molecules. It kept only paths on which the named etchant breaks the named bond, though a water may bind the centre too, and which leave the cluster's other bonds whole. So an attack by another of the molecules, on another bond or on a capping group may be faster. Most of that search ran on a quicker network that we taught to copy the potential, which then refined the lowest. All structures are closed shells, so no path by way of radicals, or of the solid's own electrons and holes, was searched.", "structures_and_vibrations": "B3LYP-D4 in PySCF, in a C-PCM continuum of water with SMD's radii (but at least 2 Å for metals), then converged the lowest candidates, followed each saddle downhill to both its ends by relaxations in short steps, and gave the vibrations, by differences of its forces. Its basis is def2-SVP on H to F, and def2-TZVP on heavier atoms without the main groups' f functions, with diffuse functions on N, chalcogens and halogens. Every structure, vibration and energy here is from DFT or beyond. ", "energies": "Final energies are single points by PySCF, in the def2-TZVPD basis with density fitting, in SMD's continuum of water at 25 °C, with SMD18's radii for Br and I and at least 2 Å for each metal. Elements past Kr have def2's scalar-relativistic core potentials, and there is no other relativity, no spin–orbit coupling and no counterpoise correction. The second continuum is C-PCM, with 1.2 times the van der Waals radii (1.32 Å for H, and at least 2.4 Å for metals) and no surface tensions. The values in a vacuum are on the same structures. There most ions with two or more negative charges don't bind their last electrons, which only the basis holds in. CCSD(T) is a composite estimate of its basis limit in a vacuum, with ωB97M-V's solvation energy added: Hartree–Fock in quadruple zeta, MP2's correlation extrapolated from triple and quadruple zeta (both by PySCF), and Psi4's DLPNO-CCSD(T) less its local MP2 in triple zeta, with its normal cut-offs, but for a tight one on pairs and looser ones on triples. The bases are jun-cc-pV(n+d)Z for H, B to F and Al to Cl, cc-pwCVnZ for the d block, and aug-cc-pwCVnZ less its highest diffuse shell for the heavier p block, with core potentials from Cu on. The d block's outer cores and the heavier p block's d shells are correlated, and other cores are frozen. On 14 small reactions of ours, the local approximation was 0.014 eV (0.6% of their mean size) from canonical CCSD(T) on average, and at most 0.04 eV (3%), and bound every complex a little too weakly.", "charges_and_bond_orders": "Charges, Wiberg's bond orders (both in intrinsic atomic orbitals) and frontier levels are ωB97M-V's in SMD. Atoms are numbered by their lines in that point's own structure, and angles are in degrees.", "free_energies": "A free energy adds to each method's energy the zero-point and thermal terms of a rigid rotor and harmonic oscillator, with Grimme's free-rotor entropy for soft modes, at 1 mol/L. Each state is the lowest arrangement that was found for it, with no symmetry number or entropy of conformers, so values are for one bond. Changes of conformer and of hydrogen bonds, the moves of protons away from an intermediate's centre or within the reactants' and products' complexes, and a metal's uptake of water are all taken to be fast.", "barriers_and_rates": "The barrier is the largest rise in free energy along the path, from the separate reactants, their complex, or any intermediate that is reached before that rise's top. B3LYP-D4, with estimated thermal terms, judges which minima off the path are so reached. But where such a minimum seemed deep enough to raise the barrier, and its way in lay within about 30 kJ/mol of that top, ωB97M-V at 25 °C settles it for all methods. Every method's barrier is along the path that is lowest by ωB97M-V, which needn't be its own lowest. Rates are Eyring's, with no tunnelling or recrossing. The continuum is that of pure water at 25 °C at every temperature, which is a rough stand-in for a hot or concentrated bath, and its own entropy is counted in the energy. Bringing molecules together costs a gas's entropy here, so a barrier from the separate reactants probably grows too fast with temperature, by roughly 15 kJ/mol in 100 K, and these rates give no reliable activation energy."}, "known_errors": "These calculations missed their check against measurements, in every method. On 31 measured rates of molecules in water, ωB97M-V's barriers are 13 kJ/mol (17%) off on average, which is over a hundredfold in rate. It orders 49 of 53 clearly different pairs of molecules' rates rightly, but its differences are about as far off as the measured ones are large. Against 19 etch rates of Si, Ge and their compounds, each taken as one site's barrier, it's 27 kJ/mol (30%) off, and orders only 16 of 21 clear pairs rightly, so it doesn't predict selectivities. Its 22 activation energies are 30 kJ/mol (51%) too low on average. No molecule tested an oxidation, fluoride's attack on Si, or any bond of Si or Ge but Si–O, and nothing tested HfO₂, ZrO₂, a low-k film or any III–V compound but AlN. For Si–Si and Si–H bonds, ωB97M-V's barriers are 4 kJ/mol (5%) off on average against five etch rates of silicon, in baths with no oxidant. In our own tests, three new searches in place of the one, with an earlier and less thorough way of following them up, moved 102 barriers by 4 kJ/mol (6%) on average, 13 of them by over 10, and by at most 26. Converging and vibrating the structures again in a triple-zeta basis on every atom moved 21 smaller cases' barriers by 1.2 kJ/mol (1.4%) on average, and by at most 4. The forces leave out the grid's response. Adding it, on a finer grid, moved 34 structures' free energies by 0.3 kJ/mol on average (0.4% of a typical barrier), and by at most 3.", "separate_reactants": {"about": "The zero of every level is the cluster alone at 1 mol/L, and the etchant together with its waters at 1 mol/L, each in the continuum. The etchant's waters are arranged as in a further search, for forms with fewer hydrogen bonds, whose softer vibrations lower the free energy. ", "cluster": {"centre": "Si2", "centre's_charge": 1.04, "centre's_neighbours": [{"atoms": "Si2–H7", "group": "H, which leaves", "length_ang": 1.493, "bond_order": 0.93, "charge": -0.18}, {"atoms": "Si2–C1", "group": "CH₃", "length_ang": 1.872, "bond_order": 0.89, "charge": -0.89, "angle_from_the_leaving_atom": 110}, {"atoms": "Si2–C3", "group": "CH₃", "length_ang": 1.872, "bond_order": 0.89, "charge": -0.89, "angle_from_the_leaving_atom": 110}, {"atoms": "Si2–H8", "group": "H", "length_ang": 1.493, "bond_order": 0.93, "charge": -0.18, "angle_from_the_leaving_atom": 107}], "highest_filled_eV": -10.871, "lowest_empty_eV": 1.347}, "etchant_with_its_waters": {"molecules": "HF₂⁻ + 3 H₂O", "highest_filled_eV": -11.33, "imaginary_modes_counted_as_real_per_cm": ["52i"]}}, "mechanism": "direct: no adduct of the new group was found to lie on the path", "lowest_path_found": [{"point": "the reactants' complex", "molecules": "SiC₂H₈ + HF₂⁻ + 3 H₂O", "free_energy_at_25_C_kJ_per_mol": {"ωB97M-V": 39.6, "PBE0-D3(BJ)": 36.0, "r²SCAN-D4": 34.6, "LC-ωPBE-D3(BJ)": 40.1, "CCSD(T)": 44.5, "ωB97M-V in C-PCM": 42.4}, "energy_without_thermal_terms_by_ωB97M-V_kJ_per_mol": -20.1, "centre": "Si2", "centre's_charge": 1.03, "centre's_neighbours": [{"atoms": "Si2–H4", "group": "H, which leaves", "length_ang": 1.493, "bond_order": 0.93, "charge": -0.18}, {"atoms": "Si2–C1", "group": "CH₃", "length_ang": 1.87, "bond_order": 0.89, "charge": -0.89, "angle_from_the_leaving_atom": 110}, {"atoms": "Si2–C3", "group": "CH₃", "length_ang": 1.872, "bond_order": 0.89, "charge": -0.89, "angle_from_the_leaving_atom": 109}, {"atoms": "Si2–H13", "group": "H", "length_ang": 1.492, "bond_order": 0.93, "charge": -0.18, "angle_from_the_leaving_atom": 106}]}, {"point": "saddle 1", "what": "Between the two ends of its descents, Si2–F5 forms, Si2–H4 breaks and H17 moves from F6 to H4.", "unstable_mode_per_cm": "473i", "that_mode_mostly_changes": ["F6–H17", "Si2–H4", "H4–H17"], "free_energy_at_25_C_kJ_per_mol": {"ωB97M-V": 93.5, "PBE0-D3(BJ)": 95.6, "r²SCAN-D4": 83.9, "LC-ωPBE-D3(BJ)": 98.8, "CCSD(T)": 103.7, "ωB97M-V in C-PCM": 99.6}, "energy_without_thermal_terms_by_ωB97M-V_kJ_per_mol": 57.6, "centre": "Si2", "centre's_charge": 1.3, "centre's_neighbours": [{"atoms": "Si2–H4", "group": "H₂, which leaves", "length_ang": 1.923, "bond_order": 0.27, "charge": -0.26}, {"atoms": "Si2–C1", "group": "CH₃", "length_ang": 1.87, "bond_order": 0.87, "charge": -0.89, "angle_from_the_leaving_atom": 88}, {"atoms": "Si2–C3", "group": "CH₃", "length_ang": 1.87, "bond_order": 0.87, "charge": -0.89, "angle_from_the_leaving_atom": 88}, {"atoms": "Si2–F5", "group": "F", "length_ang": 1.777, "bond_order": 0.42, "charge": -0.58, "hydrogen_bonds_accepted": 3, "angle_from_the_leaving_atom": 170}, {"atoms": "Si2–H13", "group": "H", "length_ang": 1.48, "bond_order": 0.9, "charge": -0.18, "angle_from_the_leaving_atom": 78}], "other_changing_bonds": [{"atoms": "H4–H17", "length_ang": 0.948, "bond_order": 0.52}, {"atoms": "F6–H17", "length_ang": 1.242, "bond_order": 0.32}], "other_imaginary_modes_counted_as_real_per_cm": ["7i"]}, {"point": "the products' complex", "molecules": "SiC₂H₇F + F⁻ + H₂ + 3 H₂O", "free_energy_at_25_C_kJ_per_mol": {"ωB97M-V": -40.3, "PBE0-D3(BJ)": -29.3, "r²SCAN-D4": -43.9, "LC-ωPBE-D3(BJ)": -32.3, "CCSD(T)": -38.0, "ωB97M-V in C-PCM": -31.5}, "energy_without_thermal_terms_by_ωB97M-V_kJ_per_mol": -77.3, "centre": "Si2", "centre's_charge": 1.47, "centre's_neighbours": [{"atoms": "Si2–H4", "group": "H₂, which leaves", "length_ang": 3.597, "bond_order": 0, "charge": -0.0}, {"atoms": "Si2–C1", "group": "CH₃", "length_ang": 1.85, "bond_order": 0.86, "charge": -0.92}, {"atoms": "Si2–C3", "group": "CH₃", "length_ang": 1.851, "bond_order": 0.87, "charge": -0.92}, {"atoms": "Si2–F6", "group": "F", "length_ang": 1.657, "bond_order": 0.58, "charge": -0.58, "hydrogen_bonds_accepted": 2}, {"atoms": "Si2–H13", "group": "H", "length_ang": 1.484, "bond_order": 0.89, "charge": -0.19}], "imaginary_modes_counted_as_real_per_cm": ["27i", "20i"]}], "barrier": {"at_25_C_kJ_per_mol": {"ωB97M-V": 93.5, "PBE0-D3(BJ)": 95.6, "r²SCAN-D4": 83.9, "LC-ωPBE-D3(BJ)": 98.8, "CCSD(T)": 103.7, "ωB97M-V in C-PCM": 99.6}, "range_over_the_methods_kJ_per_mol": 19.8, "that_range_as_percent_of_ωB97M-V's_barrier": 21, "by_ωB97M-V_it_runs": "from the separate reactants to saddle 1", "its_parts_by_ωB97M-V_kJ_per_mol": {"energy_in_a_vacuum": 59.5, "the_continuum": -2.0, "zero_point_energy": -5.0, "thermal_enthalpy": 5.2, "minus_T_times_entropy": 35.8}, "the_same_rise_by_the_structures'_B3LYP-D4_kJ_per_mol": 107.1}, "rates": [{"celsius": 25, "barrier_by_ωB97M-V_kJ_per_mol": 93.5, "log10_of_the_rate_per_second_with_1_mol_per_L_of_etchant": {"ωB97M-V": -3.6, "PBE0-D3(BJ)": -4.0, "r²SCAN-D4": -1.9, "LC-ωPBE-D3(BJ)": -4.5, "CCSD(T)": -5.4, "ωB97M-V in C-PCM": -4.7}, "log10_of_the_dilute_rate_constant_from_the_separate_reactants_by_ωB97M-V_L_per_mol_s": -3.6}, {"celsius": 80, "barrier_by_ωB97M-V_kJ_per_mol": 101.0, "log10_of_the_rate_per_second_with_1_mol_per_L_of_etchant": {"ωB97M-V": -2.1, "PBE0-D3(BJ)": -2.4, "r²SCAN-D4": -0.6, "LC-ωPBE-D3(BJ)": -2.8, "CCSD(T)": -3.6, "ωB97M-V in C-PCM": -3.0}}], "net_reaction": {"about": "That bond's reaction with the neutral reagent, between separate molecules in the continuum with no explicit water, each at 1 mol/L but for water, which is pure. Against eight measured equilibria, ωB97M-V's net reactions are 28 kJ/mol (109%) too favourable for the four in which HF replaces a borate's OH, and 6 (47%) off on average for the rest. Against the NBS tables (Wagman et al., J. Phys. Chem. Ref. Data 11, Suppl. 2, 1982), ωB97M-V in SMD hydrates a lone HF 14 kJ/mol (43%) too weakly, and a water 4 kJ/mol (16%) too strongly, which by itself makes the side with HF too high.", "smiles": "C[SiH2]C + F >> C[SiH](C)F + [H][H]", "free_energy_at_25_C_kJ_per_mol": {"ωB97M-V": -113.7, "PBE0-D3(BJ)": -104.0, "r²SCAN-D4": -119.5, "LC-ωPBE-D3(BJ)": -108.5, "CCSD(T)": -111.3, "ωB97M-V in C-PCM": -117.6}, "energy_without_thermal_terms_by_ωB97M-V_kJ_per_mol": -109.2}, "other_saddles_or_held_points": {"about": "These are the structures' own B3LYP-D4 energies, with no thermal terms, above the reactants' complex. None is on the paths above.", "list": [{"between": ["the reactants' complex", "an adduct"], "is_a_saddle": true, "energy_kJ_per_mol": 67.3, "changing_bonds_ang": ["Si–F 2.16"]}, {"between": ["the products' complex", "an adduct"], "is_a_saddle": true, "energy_kJ_per_mol": 77.2, "changing_bonds_ang": ["Si–H 1.89", "H–H 0.97", "F–H 1.20"]}]}, "starts_in_the_search": 10369, "series": ["Si–H, with H or CH₃ on the centre, in which what changes is the number of CH₃ groups on the centre", "SiH(CH₃)₂–H with each etchant"], "structures_ang": {"the separate cluster": ["C -1.147 -0.919 -0.594", "Si -0.358 0.607 0.149", "C 1.472 0.369 0.459", "H -1.038 -1.781 0.085", "H -2.223 -0.763 -0.779", "H -0.668 -1.176 -1.553", "H -0.563 1.769 -0.764", "H -1.041 0.948 1.431", "H 1.641 -0.469 1.155", "H 1.925 1.274 0.895", "H 1.999 0.141 -0.483"], "the reactants' complex": ["C 0.904 -0.739 1.123", "Si 0.362 -2.423 0.516", "C -1.312 -2.371 -0.320", "H 0.312 -3.376 1.664", "F -0.654 2.769 1.583", "F 1.574 3.007 1.140", "O -1.927 1.233 -0.146", "O 2.139 2.177 -1.403", "O -0.192 0.843 -2.233", "H 0.994 -0.035 0.282", "H 1.880 -0.795 1.632", "H 0.169 -0.328 1.835", "H 1.376 -2.961 -0.437", "H -1.279 -1.728 -1.214", "H -2.074 -1.964 0.365", "H -1.634 -3.378 -0.632", "H 0.485 2.891 1.362", "H -1.456 1.788 0.527", "H -2.095 0.389 0.299", "H 1.942 2.469 -0.487", "H 1.330 1.698 -1.691", "H -0.824 0.942 -1.476", "H -0.020 -0.109 -2.286"], "saddle 1": ["C -1.162 -1.391 0.624", "Si -0.862 0.124 -0.429", "C 0.178 -0.028 -1.976", "H -2.392 -0.378 -1.480", "F 0.391 0.851 0.599", "F -2.736 -2.219 -2.613", "O 2.772 -0.581 1.093", "O 0.143 0.806 3.394", "O 1.911 2.989 -0.375", "H -1.311 -2.286 0.003", "H -2.065 -1.256 1.243", "H -0.310 -1.570 1.299", "H -1.751 1.297 -0.273", "H 1.250 0.044 -1.734", "H -0.067 0.781 -2.684", "H -0.003 -0.986 -2.484", "H -2.515 -1.185 -1.962", "H 2.861 -0.569 2.058", "H 1.949 -0.087 0.923", "H -0.184 -0.090 3.564", "H 0.222 0.850 2.422", "H 1.378 2.250 -0.025", "H 2.303 2.635 -1.188"], "the products' complex": ["C 0.256 1.780 0.902", "Si 0.682 0.092 1.531", "C -0.760 -0.853 2.203", "H 3.329 1.581 -0.397", "F -1.327 -0.784 -2.682", "F 1.267 -0.775 0.245", "O -2.911 0.489 -1.078", "O -0.497 -2.726 -1.151", "O 0.977 0.429 -2.507", "H 1.130 2.270 0.448", "H -0.549 1.724 0.152", "H -0.097 2.406 1.739", "H 1.816 0.127 2.486", "H -1.155 -0.340 3.096", "H -0.468 -1.875 2.493", "H -1.569 -0.916 1.457", "H 3.918 1.101 -0.442", "H -2.484 0.449 -0.210", "H -2.290 -0.002 -1.689", "H 0.164 -2.276 -0.602", "H -0.833 -2.005 -1.751", "H 1.309 0.126 -1.648", "H 0.091 -0.021 -2.593"]}, "run_times": ["search by a learned potential (OrbMol-v2) plus a model of solvation, 4 runs (11 to 23 atoms): 14 to 1,141 s each on 16 vCPUs (AMD EPYC, Intel Xeon).", "convergence of saddles, with the descents to their ends, by B3LYP-D4 in C-PCM water, in PySCF, 3 runs (23 atoms): 196 to 561 s each on 8 vCPUs (AMD EPYC, Intel Xeon).", "relaxation of the lowest candidates by B3LYP-D4 in C-PCM water, in PySCF, 2 runs (23 atoms): 260 to 430 s each on 8 vCPUs (AMD EPYC, Intel Xeon).", "vibrations by B3LYP-D4 in C-PCM water, in PySCF, 3 runs (23 atoms): 326 to 405 s each on 16 vCPUs (AMD EPYC).", "def2-TZVPD single points in PySCF, in four functionals in SMD water, and in ωB97M-V also in C-PCM and a vacuum, 10 runs (2 to 23 atoms): 5 to 506 s each on 4 vCPUs (AMD EPYC, Intel Xeon).", "relaxation of the lowest candidates by B3LYP-D4 in C-PCM water, in PySCF, 5 runs (2 to 12 atoms): 12 to 105 s each on 4 vCPUs (AMD EPYC, Intel Xeon).", "vibrations by B3LYP-D4 in C-PCM water, in PySCF, 5 runs (2 to 12 atoms): 4 to 189 s each on 4 vCPUs (AMD EPYC).", "search by a learned potential (OrbMol-v2) plus a model of solvation, 2 runs (2 atoms): 11 to 13 s each on 4 vCPUs (AMD EPYC)."]}